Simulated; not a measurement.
{"formula": "CaFeP2O7", "space_group": "P2_1/c", "property": "Bader charges", "method": {"name": "r²SCAN+U (U = 2.5 eV on Fe), with Bader's analysis of the density", "program": "our DFT code", "known_error": "In our tests on over 100 crystals, our DFT code's and VASP's mean charges of an element differed by 0.01 e in the median, and by about 0.3 e at most, in perchlorates, where our DFT code's match a calculation with all the electrons."}, "notes": ["Sites are numbered by element in the order of the structure's list, and are given only where an element's atoms differ by 0.05 e or more.", "A Bader charge is not an oxidation state: in a salt it's usually smaller, and in an alloy it also counts how the atoms share the space.", "Our own script averages the atoms' charges, and gives any maximum of the density on a bond between two like atoms of a non-metal or metalloid to those atoms.", "The remaining notes are on the crystal's structure and ground state.", "In our tests on oxides, the gap in r²SCAN with a U missed measured ones by 0.5 eV on average, and was about as often too wide as too narrow.", "r²SCAN+U can choose the wrong magnetic order, or give one to a crystal that really has none."], "caution": "The crystal's structure or ground state is in some doubt; see the notes after the results.", "structure": {"cell": {"a": 7.395, "b": 8.741, "c": 9.12, "beta": 117.48}, "sites": [["Ca", "4e", 0.2379, 0.052, 0.3857], ["Fe", "4e", 0.2648, 0.0671, 0.8785], ["P", "4e", 0.0307, 0.7486, 0.9675], ["P", "4e", 0.4616, 0.7314, 0.2701], ["O", "4e", 0.0264, 0.106, 0.6431], ["O", "4e", 0.0542, 0.6085, 0.3844], ["O", "4e", 0.1061, 0.2336, 0.9512], ["O", "4e", 0.2494, 0.6943, 0.1103], ["O", "4e", 0.3867, 0.2382, 0.2982], ["O", "4e", 0.4504, 0.6215, 0.8536], ["O", "4e", 0.4909, 0.5913, 0.3802]], "relaxed_in": "r²SCAN+U (U = 2.5 eV on Fe)", "starting_structure": "a calculated one from the Materials Project"}, "values": {"mean_charges_e": {"Ca": 1.66, "Fe": 1.57, "P": 3.88, "O": -1.57}, "charges_of_unlike_sites_e": {"O1": -1.56, "O2": -1.56, "O3": -1.56, "O4": -1.63, "O5": -1.56, "O6": -1.58, "O7": -1.55}, "mean_basin_volumes_Å3": {"Ca": 12.0, "Fe": 10.1, "P": 2.8, "O": 14.7}}, "ground_state": {"method": "r²SCAN+U", "program": "our DFT code", "energy_above_hull_meV_per_atom": 20, "magnetic_order": "antiferromagnetic"}, "notes_on_the_results": {"notes": ["The remaining notes are on the crystal's structure and ground state.", "The crystal lies 20 meV per atom above another structure of this formula, one from the Materials Project in space group P-1."]}, "run_times": {"this_property": ["Our DFT code, r²SCAN+U single point with Bader charges (44 atoms, 72 k-points, spin-polarised): 3.9 min on 16 vCPUs (Intel Xeon)."]}}